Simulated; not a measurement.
{"formula": "NaCu2UBr8", "space_group": "P-1", "property": "effective masses", "method": {"name": "r²SCAN+U without spin–orbit coupling or phonons, as the bare bands' conductivity masses, averaged over each edge's carriers at 300 K", "program": "The DFT code and BoltzTraP2 26.3.1"}, "notes": ["A carrier's mass is the harmonic mean over directions.", "The distance to the next band is the least at one k-point, among the states within 0.1 eV of the edge.", "The moments are held in their order, which a real crystal may have lost at 300 K. Another order, even of nearly the same energy, can halve or double a heavy mass.", "Values are capped at 50 mₑ. A heavier mass is only rough, and the interpolation's noise can make it far too light.", "These masses can depend strongly on the U, and with the same U two codes differed by a quarter in one of our tests. Real carriers in such a crystal may hop as small polarons, which are left out.", "In reality an actinide's 5f bands are much changed by spin–orbit coupling and by correlation, which are left out, so the figures for any edge that is made of them are only a rough guide.", "The remaining notes are on the crystal's structure and ground state.", "r²SCAN binds monovalent Cu in halides too weakly against divalent Cu and the metal, by 0.3 to 0.5 eV for each Cu atom in our tests against measurement. So it makes the real CuCl, CuBr and CuI unstable, and halides with less Cu too stable.", "The ground state's moments on uranium are the spins alone, without the orbital moments that spin–orbit coupling brings. The real moments on uranium, and their order, may be quite different, or they may vanish.", "r²SCAN+U can choose the wrong magnetic order, or give one to a crystal that really has none."], "caution": "Some of these results are doubtful; see the notes after them.", "values": {"electron_mass_mₑ": 9.4, "electron_masses_by_direction_mₑ": {"at 10° from the normal to the bc plane": 5.1, "at 8° from [01−1]": 8.5, "at 12° from [011]": "over 50"}, "electron_density_of_states_mass_mₑ": 5.8, "effective_density_of_conduction_states_at_300_K_per_cm3": 3.5e+20, "distance_to_the_next_conduction_band_of_its_spin_eV": 1.05, "hole_mass_mₑ": 4.1, "hole_masses_by_direction_mₑ": {"at 4° from a": 1.6, "at 3° from [01−1]": 11, "at 12° from [011]": "over 50"}, "hole_density_of_states_mass_mₑ": 4.6, "effective_density_of_valence_states_at_300_K_per_cm3": 2.5e+20, "distance_to_the_next_valence_band_of_its_spin_eV": 0.09}, "structure": {"cell": {"a": 6.856, "b": 7.066, "c": 8.417, "alpha": 69.6, "beta": 90.31, "gamma": 81.66}, "sites": [["Na", "1a", 0, 0, 0], ["Cu", "2i", 0.4667, 0.3782, 0.1487], ["U", "1b", 0, 0, 0.5], ["Br", "2i", 0.1249, 0.2317, 0.6687], ["Br", "2i", 0.1327, 0.2564, 0.1888], ["Br", "2i", 0.3687, 0.7448, 0.5698], ["Br", "2i", 0.3987, 0.7428, 0.0646]], "relaxed_in": "r²SCAN+U (U = 1 eV on uranium)", "starting_structure": "a calculated one from the Alexandria database"}, "ground_state": {"method": "r²SCAN+U", "program": "dft", "energy_above_hull_meV_per_atom": 30, "magnetic_order": "antiferromagnetic", "kind_of_order_is_decided_in_this_method": false}, "notes_on_the_results": {"notes": ["Electrons: 5.07 mₑ at 10° from the normal to the bc plane, 8.54 at 8° from [01−1] and 300 at 12° from [011], with a harmonic mean of 9.44. Their density-of-states mass, with all bands and valleys, is 5.85 mₑ. At the edge's own wavevector, the next band of its spin lies 1.15 eV higher. Among the states within 0.1 eV of the edge, that vertical distance falls to about 1.05 eV.", "Holes: 1.57 mₑ at 4° from a, 11.4 at 3° from [01−1] and 610 at 12° from [011], with a harmonic mean of 4.12. Their density-of-states mass, with all bands and valleys, is 4.58 mₑ. At the edge's own wavevector, the next band of its spin lies 0.29 eV lower. Among the states within 0.1 eV of the edge, that vertical distance falls to about 0.09 eV.", "The gap of these bands, 0.31 eV, is well under HSE06's, 1.41, so their edges may be other states than the real ones, or have other shapes.", "The magnetic cell is twice as large as the crystal's primitive cell. That folds the bands, so the next band can be the same one, brought from another wavevector.", "The remaining notes are on the crystal's structure and ground state.", "The magnetic order is undecided, since the lowest states are too close to rank with confidence.", "The gap depends on the order: in r²SCAN+U and on the same k-points, another state, with a net moment of 1.0 μB per formula unit, has a gap that is 0.06 eV narrower.", "The crystal has moments on Cu, which has no U, and in our tests on such compounds the gap in r²SCAN+U was typically a third of HSE06's."], "on_the_method": {"known_error": "We have no test on magnets or on bands as narrow as its electrons' and holes', whose masses depend strongly on the functional and the U, and whose real carriers often hop as small polarons."}}, "run_times": {"this_property": ["r²SCAN+U single point with band energies, 7 runs (24 atoms, 60 k-points, spin-polarised): from 16 min (bands at 160 k-points) to 24 min (bands at 281 k-points) on 16 vCPUs (Intel Xeon), summing to 2.3 h.", "BoltzTraP2, band interpolation and Boltzmann transport (24 atoms, 16 bands, 489 irreducible k-points): 6 s on 4 vCPUs (Intel Xeon).", "Together these used 37 vCPU-hours."]}}